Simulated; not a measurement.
{"formula": "Sr2LaRuO6", "space_group": "P2_1/c", "property": "magnetocrystalline anisotropy and orbital moments", "method": {"name": "r²SCAN with spin–orbit coupling, in the projected form, by second variation, without the spins' canting", "program": "dft", "known_error": "On insulators with first-row d³ or high-spin d⁵ ions in our tests, it missed the measured anisotropy by up to 0.35 meV per magnetic atom. On eight of those in the DFT code, second variation missed by up to 0.13 meV, which was half of that crystal's measured value, and gave the wrong sign for one with a tiny anisotropy. r²SCAN has no unique form for spins that can tilt. On 60 random magnets with small cells, in the DFT code but with older PAW data and coarser k-meshes, the spin–orbit part in its multicollinear form, which we trust less, differed from the projected form's by a median of 21%, and had the other sign for 6."}, "notes": ["These values belong to the calculated collinear order, which may well not be the real one, and another order would have others.", "With 4d and 5d ions we have set three insulators against measurements, whose sizes are uncertain by a factor of two or three. For SrRu₂O₆ and NaOsO₃ r²SCAN gave the measured easy axis, but a smaller size, by up to about five times, or fifteen with canting left out. For (NH₄)₂ReF₆, with rubidium standing in for its ammonium, it gave about twice the size that a powder's susceptibility suggests, and the other sign.", "The anisotropy is for 0 K, and includes the dipolar energy. We haven't tested the orbital moments against measurements.", "An element's sites are numbered as they come in the structure.", "The remaining notes are on the crystal's structure and ground state.", "r²SCAN can choose the wrong magnetic order, or give one to a crystal that really has none."], "caution": "Some of these results are doubtful; see the notes after them.", "structure": {"cell": {"a": 5.857, "b": 5.997, "c": 10.134, "beta": 124.49}, "sites": [["Sr", "4e", 0.2641, 0.0468, 0.7502], ["La", "2a", 0, 0, 0], ["Ru", "2d", 0.5, 0, 0.5], ["O", "4e", 0.1832, 0.0331, 0.2761], ["O", "4e", 0.2784, 0.6858, 0.0466], ["O", "4e", 0.3742, 0.2314, 0.054]], "relaxed_in": "r²SCAN", "starting_structure": "a calculated one from the Alexandria database"}, "values": {"anisotropy_constant_MJ_per_m3": 0.1, "anisotropy_energy_meV_per_magnetic_atom": 0.096, "easy_axis": "[1 0 0.63]", "hard_axis": "b", "direction_is_clear_of_the_known_error": false, "orbital_moments_μB": {"spins along [1 0 0.63]": {"Ru": -0.018, "O1": -0.002, "O2": 0.007, "O3": 0.007}, "spins along [1 0 −0.43]": {"Ru": -0.018, "O1": 0.007, "O2": 0.001, "O3": 0.004}}}, "ground_state": {"method": "r²SCAN", "program": "dft", "energy_above_hull_meV_per_atom": 25, "magnetic_order": "antiferromagnetic"}, "notes_on_the_results": {"notes": ["In the calculated order, spins are parallel out to 5.86 Å, and opposed in all of the Ru–Ru pairs at 5.89 Å and in all at 5.95 Å. The real crystal's pattern can be another.", "Spin–orbit coupling is added to the collinear state by second variation. In r²SCAN the spin moments within atomic spheres are Ru ±1.63, O1 ±0.10, O2 ±0.11, O3 ±0.10 μB. Without spin–orbit coupling, and on a rough k-mesh, the gap is about 1.3 eV.", "The easiest direction comes out as [1 0 0.63]. Spins along [1 0 −0.43] cost 0.096 meV per magnetic atom more, and along b, the hardest, 0.114. The barrier between the first two is K = 0.105 MJ/m³, to within about 0.002 from the k-points and their smearing. In our tests on insulators semilocal functionals have missed by as much as this K, so which direction is easiest is in some doubt.", "In meV per magnetic atom, the energy along [1 0 −0.43] less that along [1 0 0.63] is made of +0.103 from spin–orbit coupling in second variation and −0.008 from the dipolar fields between the atoms (without a sample's shape). Half the change in each element's spin–orbit energy is Sr +0.011, La −0.015, Ru +0.105, O +0.004. That splits what two elements cause together equally between them, and would add up to the first part if second order were exact.", "Orbital moments are means over a site's atoms, projected on orthogonalised (Löwdin) atomic orbitals, in second variation, and positive where parallel to the atom's spin.", "The dipolar part is summed over the spin density of the run without spin–orbit coupling. It leaves out each atom's field on itself, taking an atom to be all the points that lie nearest to it. With touching spheres as the atoms, it would be −0.007 meV per magnetic atom, in place of −0.008.", "In its projected form, r²SCAN sees the spin density only along the direction that is being tested, so a tilt of the spins away from that direction has no exchange field. Symmetry lets the spins cant when they lie along some of these directions. The projected form leaves out the energy of that canting, which can exceed the whole anisotropy, and reverse its sign. Second variation in the multicollinear form, which includes canting but can also give an ion a false anisotropy, above all one of spin ½, would make the whole energy along [1 0 −0.43] less that along [1 0 0.63] +0.101 meV per magnetic atom, in place of +0.096.", "The finest k-mesh has 288 points, with a smearing of 0.05 eV. The directions are compared by their free energies at that smearing. The PAW data and the cutoff, of 594 eV, are the defaults of the DFT code.", "The remaining notes are on the crystal's structure and ground state.", "Without a U, the gap in r²SCAN of a compound with moments on an open d shell can be several times too narrow.", "The ground state leaves out spin–orbit coupling, which is strong on Ru, and can change or remove the moments, and with them the order and any gap."]}, "run_times": {"this_property": ["r²SCAN single point (20 atoms, 36 k-points, spin-polarised): 48 s on 4 vCPUs (Intel Xeon).", "NumPy and SciPy, dipolar sum over the spin density: 23 s on 4 vCPUs (Intel Xeon).", "r²SCAN single point with force-theorem magnetic anisotropy, continued from the converged state, 2 runs (20 atoms, 36 k-points, 288-point k-mesh for the non-self-consistent bands, spin-polarised): 7.3 to 9.2 min each on 4 vCPUs (Intel Xeon).", "Together these used 71 vCPU-minutes."]}}